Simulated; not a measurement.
{"property": "core-level binding energies and their shifts (XPS)", "molecule": "Te(tBu)2", "molecule_name": "bis(tert-butyl)tellurium", "structure_from": "One conformer of a single free molecule, which r²SCAN+rVV10 in our DFT code relaxed from the learned potential OrbMol's. Some such vapours are largely dimers, and some of these compounds may never have been made.", "series": ["Core levels of compounds of Te, as free molecules, changing the ligands"], "definition": "A binding energy is the energy that takes one electron out of that atom's core shell, with the other electrons relaxed and the nuclei held, as in the main line of an X-ray photoelectron spectrum (XPS). It counts from the vacuum level. A shift is this line less the other, so that a positive one is a higher binding energy. Its initial-state part is the change in the depth of the shell's Kohn–Sham level without a hole, and its final-state part is the rest, which is negative where the hole is better screened. Satellites, multiplets and vibrations are left out.", "method": "Plane-wave PAW DFT in VASP 6.6.1, in r²SCAN, HSE06, RPBE and PBEsol, all on that one structure, with a cutoff of 450 eV, real-space projectors, Gaussian smearing of 0.05 eV and a cube 18 Å wide, with the Coulomb kernel cut off. The PAW files are Te, C and H. Each energy is the difference of two self-consistent total energies, with and without the hole (ΔSCF). The hole is spherical and has no spin, and the rest of the core is frozen. The runs have no spin. The electron leaves the molecule. With a hole the bands' fillings are held, with few or no empty bands, so VASP's warnings of too few bands and of their order are expected. The energy is minimised until a step gains under 3 meV, or for at most 40 steps (twice, if those still gain over 30), in PBEsol from the ground state's orbitals, and then in each other functional from the last one's. That aims at the state which grows out of the ground state, though where the hole pulls an empty level down, electrons can drift into it. Charges are Bader's, from critic2, and count the hole's own. They're only a rough guide to a shift, since a hole makes its atom's basin swell, and the border between two atoms of one element moves easily.", "scale": "The calculation gives only differences, so each functional is made to match one measured line of each element, which no shift depends on: Te 3d5/2 at 572.62 eV from the Fermi level in NiTe₂ (as given by Shelke et al., 2025), with HSE06 made to match r²SCAN on TeEt2 gas instead; C 1s at 290.84 eV in CH4 gas (as given by Wang and Chong, 2025). ", "known_errors": "Our lab check was on free molecules. r²SCAN missed 90 measured shifts between two gases or two atoms of one by 0.14 eV on average, or 7% of their mean size (HSE06 by 0.16 eV, RPBE by 0.21 eV and PBEsol by 0.17 eV), and by 0.8 at most, and had the right sign in 86 of the 86 of 0.2 eV or more. That met our own marks. It didn't cover all of this molecule's elements. The scale of Te is set in a metallic crystal, and carries over to other materials less well. On such scales r²SCAN's binding energies of gases were off from measurements by -0.1 to +0.1 eV for Sn, -1.2 to -0.3 eV for Ti, -1.1 to -0.3 eV for Cr, +0.3 to +0.4 eV for Fe and +0.2 to +0.9 eV for Co (at most 0.3%), and no other element was tested. A distance between such a line and another element's has that error too, and shifts between like compounds should be surer. On the molecules by which we chose the PAW files, r²SCAN's shifts differed on average from those of all-electron PySCF, whose whole core relaxes, by 0.27 eV for Te (5%; 3 molecules; 0.68 eV in the final-state part alone) and 0.05 eV for C (1%; 10 molecules; 0.03 eV in the final-state part alone). A line also depends on its structure: bonds 0.02 Å shorter moved one molecule's Hf 4f by 0.22 eV.", "lines": [{"line": "Te 3d5/2", "atom": "Te1", "which_is": "Te bonded to 2 C", "atoms_like_it_with_itself": 1, "bond_lengths_ang": {"C": [2.21, 2.21]}, "binding_energy_eV": {"r²SCAN": 578.71, "HSE06": 578.74, "RPBE": 578.58, "PBEsol": 578.6}, "shifts": [{"from": "free TeEt2's Te bonded to 2 C", "eV": {"r²SCAN": -0.59, "HSE06": -0.56, "RPBE": -0.56, "PBEsol": -0.56}, "initial-state_part_in_r²SCAN_eV": -0.22, "final-state_part_in_r²SCAN_eV": -0.37}], "in_r²SCAN": {"bader_charge_without_and_with_the_hole_e": [0.26, 0.34]}}, {"line": "C 1s", "atom": "C2", "which_is": "C bonded to 3 H and C", "atoms_like_it_with_itself": 6, "bond_lengths_ang": {"H": [1.09, 1.09, 1.1], "C": [1.53]}, "binding_energy_eV": {"r²SCAN": 290.32, "HSE06": 290.33, "RPBE": 290.26, "PBEsol": 290.34}, "shifts": [{"from": "free CH4's C bonded to 4 H", "eV": {"r²SCAN": -0.52, "HSE06": -0.51, "RPBE": -0.58, "PBEsol": -0.5}, "initial-state_part_in_r²SCAN_eV": 0.45, "final-state_part_in_r²SCAN_eV": -0.97}], "in_r²SCAN": {"bader_charge_without_and_with_the_hole_e": [0.04, -1.09], "range_of_the_like_atoms'_initial-state_shifts_from_this_one_eV": [-0.09, 0.01]}}, {"line": "C 1s", "atom": "C3", "which_is": "C bonded to 3 C and Te", "atoms_like_it_with_itself": 2, "bond_lengths_ang": {"C": [1.52, 1.52, 1.53], "Te": [2.21]}, "binding_energy_eV": {"r²SCAN": 290.52, "HSE06": 290.59, "RPBE": 290.44, "PBEsol": 290.68}, "shifts": [{"from": "free CH4's C bonded to 4 H", "eV": {"r²SCAN": -0.32, "HSE06": -0.25, "RPBE": -0.4, "PBEsol": -0.16}, "initial-state_part_in_r²SCAN_eV": 1.64, "final-state_part_in_r²SCAN_eV": -1.96}], "in_r²SCAN": {"bader_charge_without_and_with_the_hole_e": [-0.16, -1.08]}}], "agreement_of_the_functionals": {"shifts_whose_sign_they_agree_on": 3, "shifts_whose_sign_they_disagree_on": 0, "their_mean_span": "0.12 eV, or 24% of the shifts' mean size"}, "structure": {"about": "In Å. The atoms with lines are numbered.", "atoms": ["Te1 0.00 0.00 0.00", "C2 2.21 -1.93 0.43", "C3 1.28 -1.17 1.38", "C -2.69 -0.44 1.47", "C -1.70 0.69 1.24", "C -2.34 1.78 0.39", "C -1.22 1.28 2.56", "H -2.26 -1.25 2.05", "H -3.05 -0.84 0.53", "H -3.55 -0.05 2.03", "H -2.65 1.40 -0.59", "H -1.66 2.62 0.23", "H -3.23 2.16 0.90", "H -0.49 2.07 2.41", "H -0.78 0.52 3.21", "H -2.08 1.70 3.09", "C 2.10 -0.24 2.27", "C 0.46 -2.14 2.21", "H 1.46 0.35 2.93", "H 2.77 -0.84 2.89", "H 2.70 0.45 1.68", "H 2.93 -2.51 1.03", "H 1.66 -2.63 -0.20", "H 2.78 -1.26 -0.21", "H -0.19 -1.63 2.91", "H -0.15 -2.80 1.58", "H 1.14 -2.77 2.80"]}, "run_times": ["the ground state of a molecule in VASP, in PBEsol and then RPBE and then r²SCAN and then HSE06 (27 atoms): 260 s on 16 vCPUs (Intel Xeon).", "a core hole of a molecule in VASP, in PBEsol and then RPBE and then r²SCAN and then HSE06, 3 runs (27 atoms): 252 to 336 s each on 16 vCPUs (AMD EPYC, Intel Xeon)."]}